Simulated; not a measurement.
{"formula": "SbTe3", "space_group": "C2/m", "property": "relaxed structure and formation energy", "method": {"name": "r²SCAN+rVV10", "program": "dft"}, "notes": ["The values with spin–orbit coupling rest on a further run, with no atom moved. All the others leave it out.", "The hull is built from a list of measured and predicted phases of these elements, in the same method. Most of those were relaxed by a learned potential and then loosely by DFT, which in a few left the potential's cell as it was.", "The states at the Fermi level are averaged over about 0.1 eV.", "A label such as Te1 counts that element's sites, in the structure's order.", "The formation energy is relative to rhombohedral Sb and trigonal Te.", "Our list of phases has no other structure of this formula, so none was compared."], "values": {"formation_energy_eV_per_atom": 0.031, "energy_above_hull_meV_per_atom": 111, "cohesive_energy_eV_per_atom": 2.55, "band_gap_eV": 0.0, "states_at_fermi_level_per_eV_per_atom": 0.56, "unenhanced_sommerfeld_coefficient_mJ_per_K2_per_mol_of_atoms": 1.32, "density_g_per_cm3": 6.7, "volume_Å3_per_atom": 31.25, "magnetic_order": "none", "formation_energy_with_spin_orbit_eV_per_atom": 0.028, "band_gap_with_spin_orbit_eV": 0.0, "states_at_fermi_level_with_spin_orbit_per_eV_per_atom": 0.56, "dimensions_of_bonding": 3, "is_polar": false, "nearest_neighbours_Å": {"Sb–Te": 3.1, "Te–Te": 3.19}, "neighbours": {"Sb": "6 Te at 3.10 Å [SbTe₆ octahedron]", "Te1": "6 Te (2 at 3.19 and 4 at 3.21 Å)", "Te2": "3 Sb at 3.10 Å and 3 Te (1 at 3.19 and 2 at 3.21 Å)"}, "lowest_mixture_of_other_formulas": [{"formula": "Sb2Te3", "space_group": "R-3m", "share_of_atoms": 0.625, "formation_energy_eV_per_atom": -0.128, "structure_is_from": "the Materials Project"}, {"formula": "Te", "share_of_atoms": 0.375}], "energy_above_that_mixture_meV_per_atom": 111}, "structure": {"cell": {"a": 7.649, "b": 4.386, "c": 7.854, "beta": 108.38}, "sites": [["Sb", "2a", 0, 0, 0], ["Te", "2d", 0, 0.5, 0.5], ["Te", "4i", 0.2548, 0, 0.7616]], "relaxed_in": "r²SCAN+rVV10", "before_relaxation": {"source": "a calculated one from the Alexandria database", "space_group": "C2/m", "cell": {"a": 7.905, "b": 4.43, "c": 7.864, "beta": 110.52}, "sites": [["Sb", "2a", 0, 0, 0], ["Te", "2d", 0, 0.5, 0.5], ["Te", "4i", 0.246, 0, 0.7605]]}}, "notes_on_the_results": {"notes": ["DFT reaches this structure both by itself and after a learned potential has taken the relaxation's first steps. No distortion of lower symmetry was looked for, except any that an order of spins or orbitals brings, so the crystal may be unstable against one.", "The crystal's structure is within 0.1 Å of space group R-3m.", "Through its 6 Te, Sb shares edges with 6 Sb.", "No lower state came from starting with parallel or opposed spins."], "on_the_method": {"known_error": "On compounds with a large volume per atom in our tests, it missed measured formation enthalpies by 0.06 eV per atom and volumes by 1.7% on average. Its competing phases and elements may have used any of our builds. Put on one zero, their energies agreed within 0.13 meV per atom in nine of ten, but about one magnetic run in fifty ended in another state."}}, "run_times": {"relaxation_and_ground_state": ["The learned potential PET-MAD, first guess at the structure, which DFT may not use (4 atoms): 13 s on 4 vCPUs (AMD EPYC).", "r²SCAN+rVV10 single point, 8 runs (4 atoms): from 8 s (72 k-points, spin-polarised) to 14 s (256 k-points, spin-polarised, light settings) on 4 vCPUs (AMD EPYC), summing to 84 s.", "r²SCAN+rVV10 single point, 9 runs (8 atoms, 128 k-points, spin-polarised, light settings): 7 to 9 s each on 16 vCPUs (AMD EPYC), summing to 71 s.", "r²SCAN+rVV10 relaxation, 4 runs (4 atoms): from 14 s (288 k-points, 10 steps) to 66 s (1,792 k-points, 16 steps) on 16 vCPUs (AMD EPYC), summing to 2.4 min.", "r²SCAN+rVV10 relaxation (4 atoms, 108 k-points, 4 steps): 10 s on 4 vCPUs (AMD EPYC).", "r²SCAN+rVV10 single point with band energies (4 atoms, 375 k-points, bands at 478 k-points): 9 s on 16 vCPUs (AMD EPYC).", "r²SCAN+rVV10 single point with density of states (4 atoms, 1,183 k-points): 16 s on 16 vCPUs (Intel Xeon).", "r²SCAN+rVV10+SOC single point with density of states (4 atoms, 1,183 k-points): 32 s on 16 vCPUs (AMD EPYC).", "Together these used 79 vCPU-minutes."]}}